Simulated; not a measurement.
{"formula": "SbTe", "space_group": "P-3m1", "property": "phonon-limited electrical resistivity", "method": {"name": "An attempt at harmonic phonons and their coupling to the electrons by linear response in PBEsol, with spin–orbit coupling", "program": "dft", "known_error": "In our tests on 16 heavy metals it gave 0.6 to 1.3 times the measured resistivities, and typically 0.85 times."}, "notes": ["It's in PBEsol since the DFT code's linear response in r²SCAN doesn't take spin–orbit coupling."], "caution": "Some of these results are doubtful; see the notes after them.", "values": {"resistivity_300K_microohm_cm": null}, "structure": {"cell": {"a": 4.296, "c": 24.32}, "sites": [["Sb", "2c", 0, 0, 0.1301], ["Sb", "2d", "1/3", "2/3", 0.2919], ["Sb", "2d", "1/3", "2/3", 0.5315], ["Te", "2c", 0, 0, 0.3619], ["Te", "2d", "1/3", "2/3", 0.0607], ["Te", "2d", "1/3", "2/3", 0.7888]], "relaxed_in": "r²SCAN+rVV10", "starting_structure": "a calculated one from the Materials Project"}, "ground_state": {"method": "r²SCAN+rVV10", "program": "dft", "energy_above_hull_meV_per_atom": 2, "magnetic_order": "none"}, "notes_on_the_results": {"notes": ["No value is given. On its mesh of k-points, and without spin–orbit coupling, PBEsol gives it a gap of about 0.1 eV, so the linear response wasn't started. The crystal may be a semiconductor, or a semimetal whose small pockets that mesh misses.", "The run wasn't on the structure given, but on the one to which it relaxes again in PBEsol without dispersion forces or spin–orbit coupling.", "The remaining notes are on the crystal's structure and ground state.", "Learned potentials relaxed some other structures of this formula and put them higher, and DFT didn't calculate them, so one may still be lower.", "The ground state's bands, in r²SCAN+rVV10, touch or overlap only slightly, and that functional can close a real gap."]}, "run_times": {"this_property": ["PBEsol single point (12 atoms, 27 k-points): 6 s on 4 vCPUs (AMD EPYC).", "PBEsol relaxation (12 atoms, 98 k-points, 7 steps): 26 s on 4 vCPUs (AMD EPYC).", "PBEsol relaxation (12 atoms, 144 k-points, 5 steps): 12 s on 16 vCPUs (AMD EPYC).", "Together these used 5.3 vCPU-minutes."]}}